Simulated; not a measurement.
{"formula": "ZnFeSnO4", "space_group": "Imma", "property": "lattice thermal conductivity", "of": {"temperature_K": 300}, "method": {"name": "harmonic phonons by finite displacements in r²SCAN+U", "program": "Our DFT code for the forces and phonopy 4.13 for the interpolation, with our own scripts for the force constants and sums", "known_error": "In our tests of r²SCAN, 11 of 136 crystals with a measured structure had an imaginary mode, and in 7 crystals whose lowest mode was at 20i to 73i cm⁻¹, VASP's lay within 9 cm⁻¹ of it."}, "notes": ["Wavevectors q are in the reciprocal axes of the conventional cell.", "The values leave out spin–orbit coupling.", "The remaining notes are on the crystal's structure and ground state.", "In our tests on oxides, the gap in r²SCAN with a U missed measured ones by 0.5 eV on average, and was about as often too wide as too narrow.", "r²SCAN+U can choose the wrong magnetic order, or give one to a crystal that really has none."], "caution": "The crystal's structure or ground state is in some doubt; see the notes after the results.", "values": {"conductivity_W_per_m_K": null}, "structure": {"cell": {"a": 5.964, "b": 6.271, "c": 8.805}, "sites": [["Zn", "4e", 0, 0.25, 0.6419], ["Fe", "4c", 0.25, 0.25, 0.25], ["Sn", "4a", 0, 0, 0], ["O", "8h", 0, 0.0118, 0.232], ["O", "8i", 0.2343, 0.25, 0.0005]], "relaxed_in": "r²SCAN+U (U = 2.5 eV on Fe)", "starting_structure": "a calculated one from the Alexandria database"}, "ground_state": {"method": "r²SCAN+U", "program": "our DFT code", "energy_above_hull_meV_per_atom": 1, "magnetic_order": "antiferromagnetic"}, "notes_on_the_results": {"notes": ["No conductivity was calculated, since the Boltzmann equation needs every phonon to be real.", "There are imaginary modes at 2 of the 5 wavevectors that were calculated. The lowest calculated mode is 89i cm⁻¹ at the zone-boundary point q = (0, 0, 1). It has 90% of its kinetic energy on O and 10% on Sn, and moves the atoms mostly along a. O moves furthest. So the crystal would distort at 0 K, unless zero-point motion prevents it. Heat can make such a structure stable, which harmonic phonons can't show.", "The remaining notes are on the crystal's structure and ground state.", "The lowest calculated mixture of competing phases rests on the fitted energy of Fe, with which that metal's compounds are usually off by 0.1 eV for each of its atoms, and seldom by over 0.3. Alloys and other metal-rich compounds of Fe are left out in r²SCAN+U, and one of them might lower the mixture."]}, "run_times": {"this_property": ["Our DFT code, r²SCAN+U single point, 65 runs (spin-polarised): from 18 s (28 atoms, 192 k-points) to 16 min (56 atoms, 96 k-points) on 16 vCPUs, summing to 3.7 h.", "Our DFT code, PBEsol+U single point, 2 runs (28 atoms, 36 k-points, spin-polarised): 21 to 23 s each on 4 vCPUs (AMD EPYC).", "Our DFT code, PBEsol+U single point, 2 runs (28 atoms, spin-polarised): 18 s (120 k-points) and 24 s (192 k-points) on 16 vCPUs.", "Our DFT code, PBEsol+U search for the lowest filling of the orbitals (28 atoms, 8 k-points, spin-polarised, light settings): 55 s on 4 vCPUs (AMD EPYC).", "Our DFT code, PBEsol+U relaxation (28 atoms, 72 k-points, spin-polarised, 5 steps): 24 s on 16 vCPUs (AMD EPYC).", "Our DFT code, PBEsol+U single point with band energies, 2 runs (28 atoms, 120 k-points, spin-polarised): 11 s (bands at 15 k-points) and 45 s (bands at 103 k-points) on 16 vCPUs (AMD EPYC).", "Our DFT code, PBEsol+U DFPT permittivity and Born charges with their ground state (28 atoms, 120 k-points, further k-points of its own for the field's response, spin-polarised): 11 min on 16 vCPUs (AMD EPYC).", "phonopy, phonon spectrum and thermal properties from given force constants (14 atoms): 6 s on 4 vCPUs (AMD EPYC).", "phonopy, phonon density of states from given force constants (14 atoms): 4 s on 4 vCPUs (AMD EPYC).", "Together these used 63 vCPU-hours."]}}